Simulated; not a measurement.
{"formula": "Sc2Ti4Cu3N3", "space_group": "C2/c", "property": "relaxed structure and formation energy", "method": {"name": "r²SCAN", "program": "dft", "known_error": "On compounds other than oxides and halides in our tests, it missed measured formation enthalpies by 0.06 eV per atom and volumes by 1.6% on average. Its competing phases and elements may have used any of our builds. Put on one zero, their energies agreed within 0.13 meV per atom in nine of ten, but about one magnetic run in fifty ended in another state."}, "notes": ["A learned potential took the relaxation's first steps, and DFT finished it. No distortion of lower symmetry was looked for, except any that an order of spins or orbitals brings, so the crystal may be unstable against one.", "The hull is built from a list of measured and predicted phases of these elements, in the same method. Most of those were relaxed by a learned potential and then loosely by DFT, which in a few left the potential's cell as it was.", "In our tests the cohesive energies of 22 transition metals missed by 0.4 eV per atom on average, and a compound carries its elements' errors in proportion.", "The states at the Fermi level are averaged over about 0.1 eV.", "A label such as Ti1 counts that element's sites, in the structure's order.", "The formation energy is relative to hcp Sc (ferromagnetic in r²SCAN, unlike the real metal; the moments lower that metal by about 40 meV per Sc atom), ω-Ti (lower in r²SCAN than its usual form), fcc Cu and N₂ molecules.", "Our list of phases has no other structure of this formula, so none was compared."], "structure": {"cell": {"a": 9.055, "b": 5.234, "c": 13.451, "beta": 103.18}, "sites": [["Sc", "8f", 0.0438, 0.0821, 0.8875], ["Ti", "8f", 0.1105, 0.4104, 0.0826], ["Ti", "8f", 0.2255, 0.4185, 0.4174], ["Cu", "4e", 0, 0.4314, 0.25], ["Cu", "8f", 0.2413, 0.1565, 0.2503], ["N", "4c", 0.25, 0.25, 0], ["N", "8f", 0.0838, 0.2515, 0.5]], "relaxed_in": "r²SCAN", "before_relaxation": {"source": "a calculated one from the Open Quantum Materials Database", "space_group": "C2/c", "cell": {"a": 9.106, "b": 5.259, "c": 13.499, "beta": 103.34}, "sites": [["Sc", "8f", 0.0432, 0.0816, 0.8891], ["Ti", "8f", 0.1109, 0.4111, 0.0821], ["Ti", "8f", 0.2248, 0.4185, 0.4179], ["Cu", "4e", 0, 0.428, 0.25], ["Cu", "8f", 0.2424, 0.1564, 0.2505], ["N", "4c", 0.25, 0.25, 0], ["N", "8f", 0.0833, 0.2497, 0.5]]}}, "values": {"formation_energy_eV_per_atom": -1.089, "energy_above_hull_meV_per_atom": 78, "cohesive_energy_eV_per_atom": 5.49, "band_gap_eV": 0.0, "states_at_fermi_level_per_eV_per_atom": 0.65, "unenhanced_sommerfeld_coefficient_mJ_per_K2_per_mol_of_atoms": 1.53, "density_g_per_cm3": 5.5, "volume_Å3_per_atom": 12.93, "magnetic_order": "none", "dimensions_of_bonding": 3, "is_polar": false, "nearest_neighbours_Å": {"Ti–N": 2.03, "Sc–N": 2.28, "Cu–Cu": 2.61}, "neighbours": {"Sc": "3 N (2 at 2.28 and 1 at 2.29 Å), 8 Ti at 3.00 to 3.08 Å, 6 Cu at 3.08 to 3.28 Å and 2 Sc at 3.41 and 3.60 Å", "Ti1 and Ti2": "3 N at 2.03 to 2.07 Å, 3 Cu at 2.65 to 2.67 Å, 5 Ti at 2.79 to 3.05 Å and 4 Sc at 3.00 to 3.08 Å", "Cu1 and Cu2": "4 Cu at 2.61 to 2.62 Å, 4 Ti at 2.65 to 2.67 Å and 4 Sc at 3.08 to 3.28 Å", "N1 and N2": "4 Ti at 2.03 to 2.07 Å and 2 Sc at 2.28 to 2.29 Å [NTi₄Sc₂ octahedron, angles 85 to 97°]"}, "lowest_mixture_of_other_formulas": [{"formula": "Ti2N", "space_group": "P4_2/mnm", "share_of_atoms": 0.5, "formation_energy_eV_per_atom": -1.458, "structure_is_from": "the Materials Project"}, {"formula": "Sc2Cu7", "space_group": "C2/m", "share_of_atoms": 0.25, "formation_energy_eV_per_atom": -0.219, "structure_is_from": "our own calculations"}, {"formula": "ScN", "space_group": "Fm-3m", "share_of_atoms": 0.167, "formation_energy_eV_per_atom": -2.18, "structure_is_from": "the Materials Project"}, {"formula": "ScCu2", "space_group": "I4/mmm", "share_of_atoms": 0.083, "formation_energy_eV_per_atom": -0.245, "structure_is_from": "the Materials Project"}], "energy_above_that_mixture_meV_per_atom": 78}, "notes_on_the_results": {"notes": ["Through its 3 N, Sc shares edges with 1 Sc and 2 Ti, and corners with 1 Sc (Sc–N–Sc 180°) and 8 Ti. Through its 3 N, each Ti shares edges with 1 Sc and 2 Ti, and corners with 4 Sc and 5 Ti (Ti–N–Ti 93 to 180°). That count leaves out Cu.", "No lower state came from starting with parallel or opposed spins."]}, "run_times": {"relaxation_and_ground_state": ["The learned potential PET-MAD, first guess at the structure, which DFT may not use (24 atoms): 15 s on 4 vCPUs (Intel Xeon).", "r²SCAN single point, 11 runs: from 10 s (24 atoms, 120 k-points, spin-polarised, light settings) to 49 s (48 atoms, 60 k-points, spin-polarised, light settings) on 16 vCPUs, summing to 5.1 min.", "r²SCAN relaxation, 2 runs (24 atoms, 5 steps): 30 s (144 k-points) and 89 s (300 k-points) on 16 vCPUs (Intel Xeon).", "r²SCAN single point with band energies (24 atoms, 160 k-points, bands at 203 k-points): 24 s on 16 vCPUs (AMD EPYC).", "Together these used 2.0 vCPU-hours."]}}